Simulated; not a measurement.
{"material": "amorphous SiO₂/largely crystalline HfO₂ with an oxide layer of 75% Sr and 25% Sc", "family": "dipole layers between amorphous silica and largely crystalline hafnia", "design": {"dopant": "Sc", "codopant": "Sr", "share": 75}, "added_cations_1e14_per_cm2": {"Sc": 1.81, "Sr": 5.44}, "method": "Learned potentials made this structure. NEP89 quenched the two films, and PET-MAD relaxed them, and then, with every mass set to 25 u, melted the middle of the stack at 5000 K, held it at 3200 K for 4.5 ps, cooled it to 1400 K in 9 ps and then to 100 K, and relaxed it. r²SCAN at 500 eV (PAW, Γ point, dipole correction) then relaxed it for up to 12 steps, towards 0.12 eV/Å. Atoms tagged 0 stayed where the potentials put them, and those tagged 2 moved as one body. The undoped stacks' and crystalline oxides' values were calculated beforehand in the DFT code, with the same PAW files. A threshold shift is the vacuum step of a blank, which is the same stack with a layer of HfO₂, less this stack's.", "check_against_measurements": "This method missed its check: for six elements, differences between mean shifts were 0.32 V off, where 0.25 was allowed and predicting no change gives 0.44. That supports a large change's direction, and not its size. The other quantities are unchecked. Measured with Sc alone, in other stacks: −0.05 V for a whole film of its oxide, with fixed charge taken out (Adachi et al., ECS Transactions 11(4), 157, 2007). Measured with Sr alone, in other stacks: the most negative of five caps of unknown dose (Kirsch et al., Applied Physics Letters, 2008), whose shifts were 0.25 to 0.6 V in size (Sivasubramani et al., VLSI Symposium 2007).", "limits": "There is no silicon channel, gate metal or fixed charge, and the layer was put at the interface by hand. The potentials have no explicit long-range electrostatics. PET-MAD's energies favour large dipoles more than r²SCAN's do, so it probably exaggerates differences between layers. The slab's free faces can set its gap. The melt's height is fixed by an assumed volume for each oxide, which the added thickness mostly repeats.", "note": "This is one small glass. Its step scatters from glass to glass by 0.6 to 1.2 V, depending on the layer, so only the mean of many is a prediction. A state's shares are as the DFT code divides it among the atoms, and another division would give other shares.", "zero_of_the_shifts": "The blank only adds HfO₂ to HfO₂, which should shift nothing, yet its vacuum step lies 0.26 ± 0.05 V from that of the stack with no layer, for an unknown cause. So the zero of these shifts is unsure by about that much, and those from the blank were mostly more negative than the measured ones.", "threshold_shift_of_all_cells_V": {"mean": -0.955, "standard_error": 0.077, "cells": 127, "mean_from_the_stack_with_no_layer": -0.691}, "r2SCAN": {"vacuum_step_hafnia_less_silica_eV": -0.027, "slab_gap_eV": 4.116, "highest_filled_state_shares": {"O": 0.95, "Si": 0.0, "Hf": 0.04, "Sc": 0.0, "Sr": 0.0}, "lowest_empty_state_shares": {"O": 0.68, "Si": 0.24, "Hf": 0.01, "Sc": 0.0, "Sr": 0.06}, "threshold_shift_V": -1.557, "largest_force_left_eV_per_angstrom": 0.093, "dopants": {"Sc": {"effective_coordination_number": 5.02, "oxygen_bond_angstrom": 2.087, "share_of_its_oxygens_on_Si": 0.55, "share_of_its_oxygens_on_Hf": 0.55}, "Sr": {"effective_coordination_number": 5.1, "oxygen_bond_angstrom": 2.529, "share_of_its_oxygens_on_Si": 0.66, "share_of_its_oxygens_on_Hf": 0.48}}, "Si_O_Si_bridges": 40, "oxygens_on_one_Si": 16, "O_O_bonds": 0}, "structure_from_the_learned_potentials": {"cell_angstrom": [10.5, 10.5, 29.0], "elements": "O O Si O O O O Si O O O Si O O O Si O Si Si O O O O O O O Si O Si Si O O O Si O O Si O Si O Si O O O O Si O O Si O Si O O O O Si O O Si O O Si Si O O Si Si O Si Si O O O Hf O Hf O Hf Hf Hf Hf Hf O O O O O Hf O O O O O O O Hf O Hf O Hf O Hf O O Hf O Hf O Hf O O O Hf O O O O Hf O O O O O Hf O Hf Hf O O O Hf O Hf O O O O Hf O Hf O O O O O O O O O O Sc Sr Sr Sr O Sr Sr Sr O Sc O", "tags": "01110110011110011111010011011001010100000110011000001100011110110000110111122212122222121112121122212221112212111122212212121121121111112222212111111111111111111", "positions_angstrom": [[8.967, 6.445, 8.263], [10.231, 0.058, 13.417], [1.217, 1.81, 16.605], [5.948, 0.697, 11.487], [9.405, 0.626, 8.149], [8.074, 5.287, 12.51], [9.546, 4.55, 10.382], [9.169, 3.607, 6.394], [5.308, 5.463, 5.435], [4.283, 3.3, 14.063], [7.582, 9.465, 12.769], [7.845, 6.784, 11.946], [4.562, 8.852, 11.4], [7.286, 8.563, 8.026], [1.901, 3.538, 7.676], [9.945, 1.054, 12.201], [7.908, 10.22, 10.158], [2.021, 4.344, 9.033], [9.403, 10.323, 9.548], [2.69, 9.506, 9.746], [4.008, 9.13, 7.515], [3.562, 4.767, 9.267], [6.119, 5.39, 7.867], [0.86, 5.498, 8.936], [3.459, 0.836, 11.414], [9.064, 3.844, 14.55], [3.455, 10.267, 8.511], [0.042, 2.572, 12.188], [3.186, 9.723, 11.316], [6.698, 5.622, 6.316], [3.082, 10.198, 5.353], [10.355, 0.407, 10.716], [2.336, 0.606, 7.687], [7.388, 0.069, 11.669], [7.866, 4.524, 5.968], [10.18, 1.933, 16.073], [9.377, 0.523, 6.522], [7.292, 7.122, 5.96], [1.704, 3.716, 6.073], [3.676, 7.601, 5.22], [1.979, 0.696, 6.092], [2.115, 9.198, 12.358], [6.229, 7.01, 12.213], [3.804, 6.419, 7.4], [4.608, 0.813, 9.034], [8.831, 2.847, 15.782], [5.016, 2.962, 10.83], [8.884, 2.026, 6.069], [8.414, 7.812, 8.937], [9.402, 3.874, 7.979], [4.685, 5.792, 8.591], [0.396, 0.261, 5.944], [1.531, 3.57, 10.382], [1.523, 0.449, 17.421], [2.661, 4.949, 5.51], [9.754, 5.168, 8.884], [0.123, 4.007, 5.711], [0.677, 5.125, 12.38], [3.875, 2.318, 15.285], [5.061, 6.775, 9.805], [7.932, 7.235, 10.363], [7.172, 8.71, 6.392], [0.219, 3.96, 11.377], [3.58, 6.441, 11.982], [8.358, 9.813, 6.023], [4.127, 9.036, 5.899], [3.829, 6.07, 5.817], [2.122, 2.226, 5.516], [4.837, 7.241, 11.387], [4.792, 1.421, 10.606], [5.762, 9.239, 5.726], [9.752, 8.747, 9.195], [0.257, 4.819, 20.082], [7.275, 3.003, 18.692], [9.251, 7.488, 12.586], [3.802, 9.46, 22.246], [0.3, 5.578, 23.725], [2.049, 1.623, 23.349], [3.944, 8.242, 18.06], [7.297, 4.216, 22.256], [5.554, 5.817, 19.549], [2.05, 6.875, 23.354], [9.04, 5.626, 21.774], [7.302, 8.024, 23.78], [9.038, 0.375, 21.762], [0.3, 8.021, 23.776], [5.059, 6.678, 17.54], [0.3, 4.212, 22.251], [0.149, 7.441, 20.268], [0.03, 8.777, 15.635], [5.446, 1.827, 18.357], [5.553, 8.345, 21.965], [8.631, 3.752, 17.165], [2.049, 5.625, 21.77], [3.884, 7.06, 19.777], [0.802, 7.313, 16.756], [7.297, 2.771, 23.778], [7.299, 9.462, 22.246], [9.046, 3.099, 21.962], [9.007, 6.42, 19.902], [9.049, 8.345, 21.962], [0.299, 9.461, 22.247], [7.294, 0.329, 23.72], [1.751, 5.73, 18.025], [8.888, 8.908, 14.305], [0.158, 10.187, 20.044], [9.045, 1.625, 23.348], [5.548, 3.099, 21.964], [2.006, 10.477, 19.408], [5.551, 5.628, 21.772], [2.933, 1.708, 19.463], [7.419, 9.688, 20.133], [10.462, 4.176, 18.242], [7.539, 9.536, 15.593], [3.801, 0.326, 23.719], [2.051, 3.096, 21.959], [0.3, 2.769, 23.771], [8.908, 0.697, 19.695], [5.547, 0.376, 21.76], [3.8, 8.02, 23.776], [5.479, 9.565, 17.813], [2.05, 8.346, 21.962], [9.637, 6.208, 17.953], [5.551, 6.875, 23.358], [1.94, 8.425, 18.674], [3.873, 3.128, 18.554], [5.548, 1.622, 23.349], [7.512, 4.56, 20.066], [3.838, 4.446, 20.081], [0.292, 0.328, 23.718], [5.799, 0.228, 19.59], [7.462, 2.057, 15.462], [1.864, 6.538, 19.859], [7.751, 0.834, 18.009], [7.183, 7.061, 19.43], [9.581, 2.538, 19.147], [7.296, 5.579, 23.736], [9.048, 6.876, 23.358], [3.796, 2.768, 23.778], [3.8, 4.212, 22.253], [2.047, 0.373, 21.766], [1.512, 3.112, 17.543], [3.8, 5.578, 23.728], [3.917, 9.731, 19.957], [5.722, 4.268, 18.296], [2.226, 1.846, 15.279], [8.541, 7.032, 15.009], [4.704, 0.954, 15.43], [2.78, 7.917, 16.313], [7.203, 1.793, 20.285], [6.483, 0.486, 16.39], [3.333, 4.074, 12.049], [7.31, 7.565, 17.016], [3.36, 5.56, 15.79], [3.898, 3.34, 16.553], [6.886, 3.208, 13.152], [0.979, 7.397, 11.314], [1.997, 9.868, 14.692], [8.322, 1.374, 12.122], [9.627, 5.68, 14.016], [0.831, 5.981, 15.341]]}, "structure_after_r2SCAN": {"cell_angstrom": [10.5, 10.5, 29.0], "elements": "O O Si O O O O Si O O O Si O O O Si O Si Si O O O O O O O Si O Si Si O O O Si O O Si O Si O Si O O O O Si O O Si O Si O O O O Si O O Si O O Si Si O O Si Si O Si Si O O O Hf O Hf O Hf Hf Hf Hf Hf O O O O O Hf O O O O O O O Hf O Hf O Hf O Hf O O Hf O Hf O Hf O O O Hf O O O O Hf O O O O O Hf O Hf Hf O O O Hf O Hf O O O O Hf O Hf O O O O O O O O O O Sc Sr Sr Sr O Sr Sr Sr O Sc O", "tags": "01110110011110011111010011011001010100000110011000001100011110110000110111122212122222121112121122212221112212111122212212121121121111112222212111111111111111111", "positions_angstrom": [[8.967, 6.445, 8.263], [10.192, 0.152, 13.357], [1.101, 2.123, 16.397], [5.935, 0.853, 11.461], [9.405, 0.626, 8.149], [8.047, 5.412, 12.436], [9.525, 4.555, 10.373], [9.169, 3.607, 6.394], [5.308, 5.463, 5.435], [4.292, 3.486, 13.886], [7.517, 9.571, 12.694], [7.815, 6.909, 11.919], [4.59, 8.964, 11.326], [7.286, 8.563, 8.026], [1.901, 3.538, 7.676], [9.923, 1.144, 12.146], [7.87, 10.29, 10.109], [2.01, 4.347, 9.028], [9.38, 10.339, 9.546], [2.671, 9.536, 9.746], [4.008, 9.13, 7.515], [3.54, 4.798, 9.262], [6.119, 5.39, 7.867], [0.86, 5.498, 8.936], [3.441, 0.922, 11.376], [9.046, 4.012, 14.386], [3.455, 10.267, 8.511], [0.053, 2.638, 12.181], [3.193, 9.808, 11.304], [6.698, 5.622, 6.316], [3.082, 10.198, 5.353], [10.339, 0.458, 10.685], [2.336, 0.606, 7.687], [7.358, 0.185, 11.607], [7.866, 4.524, 5.968], [10.047, 2.129, 15.926], [9.377, 0.523, 6.522], [7.292, 7.122, 5.96], [1.704, 3.716, 6.073], [3.676, 7.601, 5.22], [1.979, 0.696, 6.092], [2.145, 9.294, 12.368], [6.198, 7.13, 12.215], [3.804, 6.419, 7.4], [4.608, 0.813, 9.034], [8.709, 3.047, 15.615], [4.97, 3.059, 10.71], [8.884, 2.026, 6.069], [8.414, 7.812, 8.937], [9.402, 3.874, 7.979], [4.685, 5.792, 8.591], [0.396, 0.261, 5.944], [1.515, 3.567, 10.362], [1.481, 0.764, 17.186], [2.661, 4.949, 5.51], [9.754, 5.168, 8.884], [0.123, 4.007, 5.711], [0.694, 5.217, 12.303], [3.759, 2.594, 15.121], [5.044, 6.8, 9.794], [7.852, 7.283, 10.328], [7.172, 8.71, 6.392], [0.219, 4.015, 11.364], [3.548, 6.6, 11.968], [8.358, 9.813, 6.023], [4.127, 9.036, 5.899], [3.829, 6.07, 5.817], [2.122, 2.226, 5.516], [4.829, 7.348, 11.356], [4.762, 1.509, 10.56], [5.762, 9.239, 5.726], [9.737, 8.758, 9.22], [0.05, 5.166, 19.892], [7.057, 3.354, 18.486], [9.237, 7.622, 12.494], [3.594, 9.833, 22.046], [0.093, 5.952, 23.526], [1.841, 1.996, 23.15], [3.792, 8.587, 17.895], [7.09, 4.589, 22.056], [5.37, 6.15, 19.368], [1.842, 7.248, 23.154], [8.832, 5.999, 21.574], [7.094, 8.397, 23.581], [8.83, 0.748, 21.563], [0.092, 8.394, 23.577], [4.882, 7.017, 17.354], [0.092, 4.586, 22.052], [-0.054, 7.791, 20.038], [-0.079, 9.046, 15.569], [5.238, 2.186, 18.168], [5.345, 8.718, 21.765], [8.459, 4.001, 16.948], [1.841, 5.998, 21.571], [3.712, 7.412, 19.595], [0.693, 7.564, 16.627], [7.09, 3.144, 23.579], [7.092, 9.835, 22.046], [8.838, 3.472, 21.762], [8.83, 6.738, 19.696], [8.841, 8.718, 21.762], [0.091, 9.834, 22.048], [7.086, 0.702, 23.52], [1.596, 6.02, 17.874], [8.824, 9.089, 14.247], [-0.033, 10.558, 19.819], [8.838, 1.998, 23.148], [5.34, 3.472, 21.765], [1.826, 10.825, 19.209], [5.343, 6.001, 21.573], [2.747, 2.059, 19.282], [7.208, 10.062, 19.93], [10.288, 4.474, 18.066], [7.452, 9.756, 15.487], [3.593, 0.699, 23.519], [1.844, 3.469, 21.76], [0.092, 3.142, 23.572], [8.706, 1.053, 19.506], [5.339, 0.749, 21.561], [3.592, 8.393, 23.577], [5.32, 9.906, 17.633], [1.842, 8.719, 21.762], [9.464, 6.477, 17.74], [5.344, 7.248, 23.159], [1.76, 8.748, 18.472], [3.653, 3.482, 18.35], [5.34, 1.995, 23.149], [7.295, 4.908, 19.866], [3.65, 4.791, 19.883], [0.084, 0.701, 23.519], [5.586, 0.599, 19.405], [7.352, 2.266, 15.228], [1.683, 6.894, 19.686], [7.565, 1.218, 17.8], [7.005, 7.396, 19.234], [9.41, 2.881, 18.976], [7.089, 5.952, 23.536], [8.841, 7.249, 23.158], [3.589, 3.141, 23.579], [3.592, 4.585, 22.053], [1.839, 0.746, 21.566], [1.354, 3.424, 17.343], [3.592, 5.951, 23.528], [3.72, 10.079, 19.754], [5.521, 4.626, 18.078], [2.094, 2.184, 15.056], [8.46, 7.211, 14.884], [4.518, 1.194, 15.314], [2.66, 8.216, 16.147], [6.999, 2.155, 20.078], [6.349, 0.728, 16.225], [3.32, 4.233, 11.946], [7.147, 7.765, 16.826], [3.344, 5.935, 15.543], [3.742, 3.673, 16.334], [6.833, 3.345, 12.986], [0.992, 7.524, 11.314], [1.942, 10.137, 14.655], [8.314, 1.478, 12.028], [9.605, 5.852, 13.929], [0.776, 6.266, 15.163]]}, "run_times": ["melt and quench of 2 cells with the learned potential PET-MAD, 64 runs (161 atoms): 1,983 to 5,101 s each on 4 vCPUs (AMD EPYC, Intel Xeon).", "r²SCAN relaxation, 127 runs (161 atoms): 94 to 748 s each on 16 vCPUs (AMD EPYC, Intel Xeon).", "HSE06 single point, 4 runs (161 atoms): 388 to 964 s each on 16 vCPUs (AMD EPYC, Intel Xeon)."]}